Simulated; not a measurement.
{"title": "H₂O breaking the last Ge–Si back bond of (*Si)Ge(OH)₃, on Si₀.₅Ge₀.₅(100)-(2×1), with one H on each dimer atom (after 2 H₂O), at site 3", "sort": "cleavage of the last back bond", "process": "chemical etching, by neutral molecules or atoms in a vacuum, with no ions, light or solvent", "equation": "(*Si)Ge(OH)₃ + H₂O(g) → *SiH + Ge(OH)₄(g)", "notation": "A star marks an atom that is bound to the rest of the solid, a dot a dangling bond, and (g) one molecule or atom in the gas.", "surface": "Si₀.₅Ge₀.₅(100)-(2×1), with one H on each dimer atom. On the reacting Ge atom, OH took the place of H. The surface had already been through (*Si)₂(*SiH)Ge(OH) + H₂O(g) → (*Si)₂Ge(OH)₂ + *SiH₂. Then came (*Si)₂Ge(OH)₂ + H₂O(g) → (*Si)Ge(OH)₃ + *SiH. Each earlier step gave the lowest such product that a search found, whatever its barrier.", "molecules": ["H₂O, water"], "series": [{"series": "A molecule breaks one of a surface atom's bonds (the etchant: H₂O; the surface: Si₀.₅Ge₀.₅(100)-(2×1), with one H on each dimer atom; the site: 3; the bond: to *Si (a back bond); the atom's end groups: (OH)₃; the atom's bonds to the solid: 1; the earlier steps: 2 × H₂O)", "what_changes": "the proton's relay", "here": "none"}, {"series": "A molecule breaks one of a surface atom's bonds (the etchant: H₂O; the proton's relay: none; the atom's end groups: (OH)₃; the atom's bonds to the solid: 1; the earlier steps: 2 × H₂O; the kind of bond: one to the solid)", "what_changes": "the surface and its site", "here": "Si₀.₅Ge₀.₅(100)-(2×1), with one H on each dimer atom; site 3; (*Si)Ge(OH)₃; bond to *Si (a back bond)"}, {"series": "A molecule breaks one of a surface atom's bonds (the etchant: H₂O; the proton's relay: none; the surface: Si₀.₅Ge₀.₅(100)-(2×1), with one H on each dimer atom; the site: 3; the atom's end groups at first: (OH); the kind of bond: one to the solid; the earlier steps' gas: H₂O)", "what_changes": "the number of earlier steps on that atom, and where an atom has unlike bonds the one that breaks", "here": "2, (*Si)Ge(OH)₃, bond to *Si (a back bond)"}], "method": {"slab": "The slab was cut from the bulk crystal, with 7 atomic layers and an H-capped back. The lowest 2 layers and their H are held. For this record DFT relaxed all but the 32 held atoms of the slab's 87 (Ge₂₈Si₂₈H₂₈O₃), in a periodic cell of 11.07 by 11.07 Å at 90° (1.22 nm²) that is 27.5 Å high. The cell's sides and the held atoms' places were set beforehand, with our DFT code, another plane-wave PAW code.", "dft": "Plane-wave PAW DFT in VASP 6.6.1, with a cutoff of 500 eV, a 2×2 mesh of k-points shifted from Γ by 0.5 and 0.5 of a step, Gaussian smearing of 0.01 eV and a dipole correction. Each gas is one molecule in a box, at the same cutoff. The PAW datasets are VASP's Ge_GW, Ge_d, H_GW, O_GW_new and Si, whose projectors are applied in real space on slabs. Of an element's two, the one with the d shell as valence is for its atoms in the bonds that the search named, those that leave, those bound to N, O or F before the step, and a gas's. Structures were converged on r²SCAN+rVV10's own forces, to 0.03 eV/Å unless a doubt says otherwise, by our optimiser, in which a learned potential only chooses the next point. Each energy is then a single point from a fresh start, with its total moment held at a whole number. Where a closed shell on a slab had orbitals that polarise easily, or a narrow gap, a start with opposed moments was tried too, and a triplet if that won, if the gap was narrow or, in r²SCAN+rVV10, if one atom had filled and empty levels close together. A molecule with a small gap was tried at other total moments. Other methods began from r²SCAN+rVV10's moments, and on a slab kept an open shell's total. The lowest state is given, and that search can miss a lower one. The values in HSE06-D3(BJ), rev-vdW-DF2 and RPBE are such single points on r²SCAN+rVV10's structures, and not those methods' own minima or saddles. RPBE has no dispersion term, so can put a state that dispersion binds, as it does a large adsorbed molecule, far too high. Short launches in RPBE start each run, seed its spins, and print the charges of r²SCAN+rVV10's orbitals, which they then hold still. Their energies and forces, of which VASP can warn, aren't used. HSE06's exact exchange is on VASP's coarser grid (PRECFOCK = Fast), which by an estimate puts about 1% of such cases off by 0.02 to 0.05 eV, or over 10% of a small value.", "search": "Paths were searched with the potential PET-MAD (PET-MAD-S 1.6, learned from r²SCAN without spin), with D3(BJ) added. From 1 choice of reacting atoms it relaxed 112 poses with the bonds half made, tried to climb from 18 of them to saddles, and drove the bonds from 10 other starts, and found 15 paths, repeats included. 7 of the lowest paths were then tried in DFT. The record gives one that runs downhill from the gas if there is one, and otherwise the lowest, preferring those without side reactions. Each saddle has a negative curvature in DFT, and was followed down on both sides. A lower path, or another reaction altogether, may exist. Any barrier between the gas and the path's start wasn't searched for in DFT. Beside those counts, a second search from 40 new starts, with another learned potential, offered DFT two further paths. The lowest product was also sought by a second search, from new starts.", "clusters": "A value “on a cluster” is the slab's in HSE06-D3(BJ), plus the named method's less HSE06-D3(BJ)'s on H14Ge3O4Si2, which is cut from each structure around the reacting atoms, with H on its 8 cut bonds. A gas is its own cluster. Those runs are PySCF's, all-electron and scalar-relativistic (X2C), with density fitting and no counterpoise correction. The functionals are in x2c-TZVPPall with added diffuse functions, and the VV10 and rVV10 terms are evaluated on densities that were converged without them. CCSD(T) is on restricted Hartree–Fock orbitals in x2c-TZVPPall, with a frozen core, and without the empty natural orbitals that MP2 and HSE06 hardly fill. MP2 adds those orbitals and the step to x2c-QZVPPall with diffuse functions, without extrapolating. Whatever the cluster leaves out, such as most of a molecule's binding by dispersion, stays the hybrid's. As a test of the cut, the change from r²SCAN+rVV10 to HSE06-D3(BJ) in the reaction energy differs by 0.03 eV between cluster and slab, or 21% of that value. In six steps of deposition, ωB97M-V's values on a cluster lay a mean 0.07 eV (6%) from its values on the whole slab in our DFT code, mostly binding more, and 0.19 eV (25%) for one adsorption.", "zero_point_terms": "They are harmonic, from the vibrations of 15 atoms at and around the reacting bonds, with all the others held. DFT's are from central differences of 0.03 Å, which soften the turning of an X–H, so that a free H₂'s or HF's reads up to about 200i cm⁻¹. "}, "known_errors": ["Where 17 saddles from the same search were set against experiments, mostly for small molecules on silicon and metals, r²SCAN+rVV10's energy from the gas was off by 0.38 eV on average (70% of their mean size), and too low in 16. Against seven measured activation energies of eliminations from silanes, halodisilanes and germanes in the gas, r²SCAN+rVV10 with zero-point terms was off by 0.18 eV on average (8%), and missed our mark on the changes between like reactions (0.28 eV off, or about 100% of their mean size). On those molecules ωB97M-V (7%) and CCSD(T) (5%) met our marks. The highest step of one atom's removal didn't predict the measured activation energies of eight whole etches of Si and SiO₂, and missed our mark. Three of those, all by halogens or their atoms, had a stage for which no path to a stable product was found, and the other five were off by 0.8 eV on average (about 80%). These checks, and any counts of repeated searches, are from calculations in our DFT code, another code. The quickest 26 of 28 steps that were searched afresh in both codes had the same sort of outcome, though in one a search found only a part of the path. Their r²SCAN+rVV10 barriers and other energies differed by a mean 0.018 eV (under 2%), and by at most 0.05 eV but for two reaction energies (0.13 and 0.28 eV), whose searches probably found different products. The other 2 weren't compared.", "In a random 44 steps with a whole barrier, a harder search from another seed moved that by a mean 0.04 eV (3%), and lowered no highest saddle by over 0.05 eV, but in two it found only a barrier 0.3 or 0.5 eV (5 or 48%) higher. Of eight with a partial or stray path, it lowered one by 1.05 eV (75% of those barriers' mean). Of 11 with no barrier, it gave a saddle in one. ", "Energies are electronic ones, extrapolated to no smearing, with no zero-point, thermal or entropy terms and no spin–orbit coupling. They hold for this slab and coverage, and the slab's size wasn't varied for this case.", "A surface that earlier steps prepared may not be in its lowest form. ", "The earlier steps leave the group in a pit, where its neighbours' new atoms can press on it, and its leaving relieves that strain. "], "doubts": ["The alloy is one random arrangement, with each layer half Ge and every dimer Si–Ge, whereas Ge gathers at a real face.", "Some of these results are doubtful; see the notes after them."], "reacting_bonds": {"mechanism_searched": "The reacting Ge atom gains OH, and the Si atom from which it parts gains H.", "site_and_mechanism": "directly", "bonds_to_form": ["Ge50–O88", "Si47–H89"], "bonds_to_break": ["O88–H89", "Ge50–Si47"]}, "outcome": "One saddle was found on the path.", "values": [{"quantity": "barrier, for a part of the step", "definition": "The energy of the saddle less that of the adsorbed complex. The path itself starts 0.12 eV above the latter, and no barrier between those two was calculated.", "eV": {"r²SCAN+rVV10": 1.98, "CCSD(T) on a cluster": 2.02, "HSE06-D3(BJ)": 1.92, "rev-vdW-DF2": 1.94, "RPBE": 1.84, "ωB97M-V on a cluster": 1.99}, "agreement": "The slab's 3 methods with dispersion span 0.06 eV, or 3% of r²SCAN+rVV10's value.", "zero_point_term_to_add_eV": {"r²SCAN+rVV10": -0.04}}, {"quantity": "saddle's energy from the gas, for a part of the step", "definition": "The energy of the saddle less that of the reactants apart. It's negative where the saddle lies below the gas's level.", "eV": {"r²SCAN+rVV10": 1.49, "CCSD(T) on a cluster": 1.62, "HSE06-D3(BJ)": 1.48, "rev-vdW-DF2": 1.49, "RPBE": 1.67, "ωB97M-V on a cluster": 1.56}, "agreement": "The slab's 3 methods with dispersion agree on the sign, and span 0.01 eV, or 1% of r²SCAN+rVV10's value. RPBE, without dispersion, has the same sign as r²SCAN+rVV10.", "zero_point_term_to_add_eV": {"r²SCAN+rVV10": 0.05}}, {"quantity": "reverse barrier, for a part of the step", "definition": "The energy of the saddle less that of the path's end.", "eV": {"r²SCAN+rVV10": 1.81, "CCSD(T) on a cluster": 2.01, "HSE06-D3(BJ)": 1.71, "rev-vdW-DF2": 1.67, "RPBE": 1.88, "ωB97M-V on a cluster": 1.93}, "agreement": "The slab's 3 methods with dispersion span 0.14 eV, or 8% of r²SCAN+rVV10's value.", "zero_point_term_to_add_eV": {"r²SCAN+rVV10": 0.08}}, {"quantity": "adsorption energy", "definition": "The energy of the adsorbed complex less that of the reactants apart. It's negative where the gas binds, before it reacts. Only places near the reacting sites were searched.", "eV": {"r²SCAN+rVV10": -0.49, "CCSD(T) on a cluster": -0.4, "HSE06-D3(BJ)": -0.43, "rev-vdW-DF2": -0.44, "RPBE": -0.16, "ωB97M-V on a cluster": -0.42}, "agreement": "The slab's 3 methods with dispersion agree on the sign, and span 0.06 eV, or 12% of r²SCAN+rVV10's value. RPBE, without dispersion, has the same sign as r²SCAN+rVV10.", "zero_point_term_to_add_eV": {"r²SCAN+rVV10": 0.09}}, {"quantity": "reaction energy", "definition": "The energy of the products apart less that of the reactants apart. It's negative where the step releases energy. The surface after was relaxed from this path's end, and may not be in its lowest form.", "eV": {"r²SCAN+rVV10": 0.14, "CCSD(T) on a cluster": 0.09, "HSE06-D3(BJ)": 0.27, "rev-vdW-DF2": 0.23, "RPBE": -0.51, "ωB97M-V on a cluster": 0.13}, "agreement": "The slab's 3 methods with dispersion agree on the sign, and span 0.13 eV, or 93% of r²SCAN+rVV10's value. RPBE, without dispersion, has the opposite sign to r²SCAN+rVV10.", "zero_point_term_to_add_eV": {"r²SCAN+rVV10": -0.02}}, {"quantity": "reaction energy before anything leaves", "definition": "The energy of the path's end less that of the reactants apart.", "eV": {"r²SCAN+rVV10": -0.32, "CCSD(T) on a cluster": -0.39, "HSE06-D3(BJ)": -0.23, "rev-vdW-DF2": -0.18, "RPBE": -0.2, "ωB97M-V on a cluster": -0.36}, "agreement": "The slab's 3 methods with dispersion agree on the sign, and span 0.14 eV, or 44% of r²SCAN+rVV10's value. RPBE, without dispersion, has the same sign as r²SCAN+rVV10.", "zero_point_term_to_add_eV": {"r²SCAN+rVV10": -0.02}}, {"quantity": "desorption energy of what leaves", "definition": "The energy of the products apart less that of the path's end. It includes the surface's relaxation afterwards, and no barrier to it was searched for.", "eV": {"r²SCAN+rVV10": 0.46, "CCSD(T) on a cluster": 0.48, "HSE06-D3(BJ)": 0.5, "rev-vdW-DF2": 0.41, "RPBE": -0.31, "ωB97M-V on a cluster": 0.49}, "agreement": "The slab's 3 methods with dispersion agree on the sign, and span 0.09 eV, or 20% of r²SCAN+rVV10's value. RPBE, without dispersion, has the opposite sign to r²SCAN+rVV10.", "zero_point_term_to_add_eV": {"r²SCAN+rVV10": 0.0}}], "notes": ["Where two minima follow each other on the path, the saddle between them wasn't located. They can differ in conformation or in bonding.", "A separate search over sites and conformers found no product of this equation alone that lies more than 0.05 eV below this path's.", "No rate is given, since the barrier or the vibrations that were calculated don't support one."], "states": {"about": "All of these are r²SCAN+rVV10's, unless a key names another method. An atom's number is its place in the cell, and a bonded neighbour is any atom within about 1.3 times the sum of the covalent radii, which at a saddle can be a mere contact. Energies count from the surface before the step, with any arriving gas far away. An imaginary wavenumber is from DFT's curvature along a direction that the optimiser's model gave, so its size is roughly a lower limit. Stiff vibrations are the harmonic ones above 1300 cm⁻¹, of the atoms around the reacting bonds alone. A slab's gap and edges are those of the whole thin slab at its k-points, surface states and underside included, so they aren't the material's own. Those points omit Γ, so they can overstate even the slab's gap, and serve only to compare states. Where a molecule has no bound empty level, its LUMO is a state of its box. The dipole is the whole cell's, and is positive where its positive end is on top. Bader's charges are left out where their basins were doubtful, and on a slab with covalent bonds between like atoms, where their signs can mislead. Hirshfeld's are on another scale, and are usually several times smaller. ", "in_order": [{"state": "the surface before the step", "is": "a minimum", "lengths_Å": {"Ge50–Si47": 2.39}, "stiff_vibrations_per_cm": [2132, 3692, 3779, 3783], "bonded_neighbours_Å": {"Si47": "Si55 2.35, Ge50 2.39, Ge39 2.40, Ge38 2.41", "Ge50": "O82 1.78, O85 1.79, O80 1.80, Si47 2.39"}, "hirshfeld_charges_e": {"Si47": 0.02, "Ge50": 0.44}, "gap_eV": {"r²SCAN+rVV10": 1.78, "HSE06-D3(BJ)": 2.18}, "band_edges_from_the_vacuum_eV": {"r²SCAN+rVV10": {"highest_filled": -5.0, "lowest_empty": -3.21}, "HSE06-D3(BJ)": {"highest_filled": -5.21, "lowest_empty": -3.03}}, "dipole_e_Å": 0.05}, {"state": "the arriving gas", "is": "a molecule of H₂O", "lengths_Å": {"O88–H89": 0.96}, "stiff_vibrations_per_cm": [1629, 3778, 3882], "bonded_neighbours_Å": {"O88": "H89 0.96, H90 0.96", "H89": "O88 0.96"}, "hirshfeld_charges_e": {"O88": -0.31, "H89": 0.15}, "homo_lumo_gap_eV": {"r²SCAN+rVV10": 7.19, "HSE06-D3(BJ)": 7.95}}, {"state": "the adsorbed complex", "is": "a minimum off the path, the lowest that was found with the gas whole, which may lie at another site", "energy_eV": -0.49, "lengths_Å": {"O88–H89": 0.96, "O88–H84": 1.83, "H90–O85": 1.94}, "stiff_vibrations_per_cm": [1612, 2162, 3447, 3573, 3690, 3783, 3831], "bonded_neighbours_Å": {"H84": "O82 0.98", "O85": "H87 0.97, Ge50 1.81", "O88": "H89 0.96, H90 0.97", "H89": "O88 0.96", "H90": "O88 0.97"}, "hirshfeld_charges_e": {"H84": 0.11, "O85": -0.28, "O88": -0.26, "H89": 0.15, "H90": 0.12}, "gap_eV": {"r²SCAN+rVV10": 1.79, "HSE06-D3(BJ)": 2.18}, "dipole_e_Å": -0.16}, {"state": "the path's start", "is": "a minimum", "energy_eV": -0.38, "lengths_Å": {"Ge50–O88": 4.36, "Si47–H89": 4.77, "O88–H89": 0.96, "Ge50–Si47": 2.39}}, {"state": "intermediate 1", "is": "a minimum", "energy_eV": 1.45, "lengths_Å": {"Ge50–O88": 1.94, "Si47–H89": 3.11, "O88–H89": 1.01, "Ge50–Si47": 3.52}}, {"state": "the saddle", "is": "a saddle", "energy_eV": 1.49, "lengths_Å": {"Ge50–O88": 1.95, "Si47–H89": 2.5, "O88–H89": 0.99, "Ge50–Si47": 3.63}, "angles_deg": {"H89–O88–Ge50": 107, "Si47–Ge50–O88": 64, "O88–H89–Si47": 136, "Ge50–Si47–H89": 42}, "stiff_vibrations_per_cm": [1554, 2077, 3214, 3366, 3443, 3524, 3796], "bonded_neighbours_Å": {"Si47": "Si55 2.37, Ge38 2.42, Ge39 2.43", "Ge50": "O82 1.72, O85 1.73, O80 1.74, O88 1.95", "O88": "H90 0.99, H89 0.99, Ge50 1.95", "H89": "O88 0.99"}, "hirshfeld_charges_e": {"Si47": -0.12, "Ge50": 0.66, "O88": -0.13, "H89": 0.14}, "gap_eV": {"r²SCAN+rVV10": 1.44, "HSE06-D3(BJ)": 1.84}, "dipole_e_Å": 0.32}, {"state": "the path's end", "is": "a minimum", "energy_eV": -0.32, "lengths_Å": {"Ge50–O88": 1.77, "Si47–H89": 1.48, "O88–H89": 2.94, "Ge50–Si47": 4.21}, "stiff_vibrations_per_cm": [2148, 2200, 3669, 3755, 3766, 3814], "bonded_neighbours_Å": {"Si47": "H89 1.48, Si55 2.33, Ge38 2.39, Ge39 2.40", "Ge50": "O82 1.75, O85 1.75, O80 1.76, O88 1.77", "O88": "H90 0.97, Ge50 1.77", "H89": "Si47 1.48"}, "hirshfeld_charges_e": {"Si47": 0.07, "Ge50": 0.62, "O88": -0.3, "H89": -0.07}, "gap_eV": {"r²SCAN+rVV10": 1.81, "HSE06-D3(BJ)": 2.2}, "dipole_e_Å": -0.06}, {"state": "the surface after the step", "is": "a minimum", "lengths_Å": {"Si47–H89": 1.49}, "stiff_vibrations_per_cm": [2158, 2193], "bonded_neighbours_Å": {"Si47": "H89 1.49, Si55 2.33, Ge38 2.38, Ge39 2.40", "H89": "Si47 1.49"}, "hirshfeld_charges_e": {"Si47": 0.06, "H89": -0.07}, "gap_eV": {"r²SCAN+rVV10": 1.81, "HSE06-D3(BJ)": 2.2}, "band_edges_from_the_vacuum_eV": {"r²SCAN+rVV10": {"highest_filled": -5.07, "lowest_empty": -3.26}, "HSE06-D3(BJ)": {"highest_filled": -5.28, "lowest_empty": -3.08}}, "dipole_e_Å": 0.01}, {"state": "the leaving gas", "is": "a molecule of GeH₄O₄", "lengths_Å": {"Ge50–O88": 1.76}, "stiff_vibrations_per_cm": [3800, 3802, 3804, 3807], "bonded_neighbours_Å": {"Ge50": "O85 1.76, O88 1.76, O80 1.76, O82 1.76", "O88": "H90 0.96, Ge50 1.76"}, "hirshfeld_charges_e": {"Ge50": 0.63, "O88": -0.32}, "homo_lumo_gap_eV": {"r²SCAN+rVV10": 6.63, "HSE06-D3(BJ)": 7.6}}]}, "structures": {"about": "Positions in Å of the reacting groups and the atoms that hold them, with the vacuum along +z. The minima and saddles are r²SCAN+rVV10's. The slab is periodic in its plane, so two bonded atoms may be printed a cell apart.", "the path's start": "Ge38 10.96 8.25 12.49; Ge39 8.34 11.14 12.63; Si47 9.82 9.79 13.96; Ge50 8.61 9.49 16.00; Si55 11.72 10.63 15.06; O80 9.27 8.49 17.31; H81 9.86 7.80 16.98; O82 6.84 9.21 16.09; H84 6.67 8.36 16.52; O85 8.65 11.19 16.61; H87 7.82 11.38 17.06; O88 10.50 13.38 16.49; H89 11.30 13.17 16.99; H90 9.91 12.62 16.61", "the saddle": "Ge38 10.95 8.34 12.51; Ge39 8.41 11.03 12.68; Si47 9.65 9.54 14.16; Ge50 8.00 9.46 17.38; Si55 11.58 10.64 15.00; O80 9.54 8.69 17.59; H81 9.89 8.48 16.70; O82 6.68 8.88 16.44; H84 7.02 8.45 15.63; O85 7.32 9.88 18.92; H87 8.00 10.04 19.58; O88 8.49 11.23 16.74; H89 9.22 11.10 16.08; H90 7.77 11.72 16.26", "the path's end": "Ge38 11.00 8.30 12.45; Ge39 8.34 11.09 12.64; Si47 9.82 9.73 13.95; Ge50 7.87 9.66 17.68; Si55 11.64 10.64 15.09; O80 9.38 8.78 17.90; H81 10.13 9.33 17.63; O82 6.67 8.65 16.90; H84 7.06 8.17 16.16; O85 7.07 10.09 19.18; H87 7.68 10.44 19.83; O88 8.35 11.09 16.75; H89 9.06 8.90 14.91; H90 7.71 11.81 16.84"}, "notes_on_the_results": {"doubts": ["Ge50–Si47 parted between the path's start and intermediate 1, where no saddle was located, so the saddles given are those of other parts of the step.", "Intermediate 1 lies 1.82 eV above the path's start. No path up to it was converged, so a higher saddle may lie there."]}, "run_times": ["relaxations with the learned potential PET-MAD and D3(BJ), 2 runs (81 to 87 atoms): 56 to 806 s each on 8 vCPUs (AMD EPYC).", "search for the lowest product with the learned potential PET-MAD and D3(BJ), 3 runs (84 to 90 atoms): 184 to 576 s each on 16 vCPUs (AMD EPYC).", "search for the step's paths with the learned potential PET-MAD and D3(BJ) (90 atoms): 3,160 s on 16 vCPUs (AMD EPYC).", "starts for a second search with the learned potential PET-MAD and D3(BJ) (90 atoms): 498 s on 8 vCPUs (AMD EPYC).", "searches for saddles and their ends with a learned potential, and not DFT (90 atoms): 61 s on one shared H100.", "single points on a second search's paths with the learned potential PET-MAD and D3(BJ) (90 atoms): 186 s on 4 vCPUs (AMD EPYC).", "first guesses at the step's saddles with the learned potential PET-MAD and D3(BJ) (90 atoms): 345 s on 16 vCPUs (AMD EPYC).", "relaxations with a learned potential, and not DFT (81 atoms): 14 s on one shared H100.", "checks of the proposed structures with the learned potential PET-MAD and D3(BJ) (90 atoms): 62 s on 8 vCPUs (Intel Xeon).", "single points of a molecule or a capped cluster in HSE06-D3(BJ), ωB97M-V, r²SCAN+rVV10, in a triple-zeta basis, in PySCF, 4 runs (3 to 20 atoms): 12 to 232 s each on 8 vCPUs (AMD EPYC, Intel Xeon).", "CCSD(T) of a molecule or a capped cluster in a triple-zeta basis, with MP2 in a quadruple-zeta one, in PySCF (20 atoms): 1,915 s on 16 vCPUs (AMD EPYC).", "CCSD(T) of a molecule or a capped cluster in a triple-zeta basis, with MP2 in a quadruple-zeta one, in PySCF, 3 runs (3 to 14 atoms): 6 to 166 s each on 8 vCPUs (AMD EPYC, Intel Xeon).", "single points of a molecule or a capped cluster in HSE06-D3(BJ), ωB97M-V, r²SCAN+rVV10, in a triple-zeta basis, in PySCF, 3 runs (23 atoms): 150 to 195 s each on 16 vCPUs (AMD EPYC).", "CCSD(T) of a molecule or a capped cluster in a triple-zeta basis, with MP2 in a quadruple-zeta one, in PySCF, in which at least one calculation stopped for want of memory, 3 runs (23 atoms): 73 to 97 s each on 16 vCPUs (AMD EPYC, Intel Xeon).", "CCSD(T) of a molecule or a capped cluster in a triple-zeta basis, with MP2 in a quadruple-zeta one, in PySCF, 3 runs (23 atoms): 1,697 to 2,248 s each on 32 vCPUs (AMD EPYC, Intel Xeon)."]}